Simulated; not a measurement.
{"film": "amorphous In–Nb oxide (In:Nb = 5:1)", "defect": "one added H", "series": "Added H atoms in amorphous In–Nb oxide (In:Nb = 5:1), from site to site", "method": "Plane-wave PAW DFT in our DFT code, at the one k-point (¼, ¼, ¼) and at the film's own fixed lattice. r²SCAN found the structures, with the middle of a smooth cutoff at 330 eV in the searches and then at 540 eV. HSE06, DD-PBE0 and HISS are single points at those structures, at 510 eV. DD-PBE0 has 1/ε∞ = 0.242 of exact exchange, by the film's calculated ε∞, and HISS is a double range-separated hybrid. An even number of electrons was relaxed without spin, and then tested for a lower magnetic state in r²SCAN, but in the hybrids' single points only at saddles with a narrow gap, and where Nb has about a fifth or more of r²SCAN's highest filled level. \"HSE06, relaxed\" is no single point, but has each structure converged again in HSE06. At each charge DFT relaxed starting structures about the site, and for a full shell that stayed there a learned potential proposed more. The lowest form at the site was taken, which needn't be the lowest in the cell. Where hops were searched, it then settled, step by step, into any lower minimum that it reaches with its electrons kept, either over less than 0.2 eV or, if that minimum is no hop away, by a way no higher than its lowest hop. Values are for the settled form unless they say otherwise. No search was made for single electrons on one or two Nb ions, which r²SCAN may not hold. H was searched throughout one sphere, of radius 3.5 Å about an O, so its forms lie at different places. At +1 it's a hydroxyl. At −1 it was searched as H⁻ on metal, and separately as a hydroxyl beside two electrons that metals trap within 4.2 Å of the H, and a level takes the lower of those in each method unless it says otherwise. That second search mostly began by drawing two metals together as the O between them made way, or by making room for a lone pair on any Sn, Sb or Ge. It had no learned potential, hops or settling, so how fast its form arises is unknown, and charge 0 wasn't started from it. A hop moves an O or H by over 1.5 Å to another site, or changes what an H is bonded to. It keeps any trapped electrons at every minimum and saddle on its way, and in r²SCAN has a barrier back of at least 0.15 eV. Its barrier is r²SCAN's highest saddle over the start, with no zero-point energy or correction for images. Where it has several, those within 0.1 eV of that one were tested too, and some lower ones, as where its prefactor is large. Its rate adds the waiting time over any of them that lengthens the wait by a quarter or more in some method. An untested one may still be the slowest. A rate is along that one way, and counts no time in any minimum but the start. A hop's end may fall further. A single hop may be undone, so these aren't the activation energies of diffusion. Climbing-image nudged elastic bands (NEBs) ran towards the likeliest neighbouring minima. A saddle was sought at each hump, and any that converged was relaxed down both sides, until saddles, or NEBs with no hump, joined the two ends, or a few rounds had run. The lowest hops found are given, with each sort of end in turn. Rates are from harmonic transition-state theory with quantum modes and no thermal expansion, times Skodje and Truhlar's tunnelling factor for a parabolic barrier. A prefactor is one saddle's rate divided by exp(−barrier/kT), so it includes the zero-point energy, which the barrier leaves out. Every method's rate has r²SCAN's prefactor, in which any other mode within 15 cm⁻¹ of zero counts as 15. The modes are the whole cell's, at the lower cutoff. Structures and charges are r²SCAN's. A metal counts as bonded to O and to H within 2.65 and 2.45 Å for In and 2.65 and 2.35 Å for Nb. A bond to O is broken or made if it passes that by 0.15 Å on both sides. Coordinates are in Å from the O, the vacant site, the H or the middle of two H.", "film's_making": "The film is modelled by 6 cubic and periodic cells of 160 atoms, with no surface and no hydrogen of their own. They're fully oxidised (In at +3, Nb at +5), so no cation dopes them, and they have no carriers. A learned potential cooled each from a melt, at 30 K/ps from 1,900 to 700 K, at no pressure. Its cations began mixed at random, and cells so small can't show whether they would separate. r²SCAN relaxed the cells to zero pressure, though a cube keeps a shear stress, mostly of 1 to 2 GPa, and aged them: it put a vacancy (neutral, and +2) or a proton at each O, or a hydride beside each metal atom, relaxed, undid that and relaxed again, and kept forms that were over 0.04 eV lower with no O–O or metal–metal bond. A wider search can still find lower ones. A sputtered or ALD film isn't made so, and its structure may differ.", "known_errors": "A random sample of defects was repeated, across some tens of amorphous oxides of In or Sn with various other cations. At the same structures, 55 r²SCAN barriers differed in VASP by 0.04 eV (root mean square; 5% of their mean). Against the RPA at the same structures, 227 barriers differed by 14% of their mean in r²SCAN, 8% in HSE06, 7% in DD-PBE0 and 18% in HISS (root mean squares). On average r²SCAN's were 7% lower, and HISS's 7% higher. The following tests are of the same methods in amorphous In–Ga–Zn oxides, and not in this film. At 34 sites r²SCAN's search was repeated with twice the effort and another seed. Of their 50 lowest barriers, 37 stayed within 0.05 eV. The rest moved by a median of 24%, and three several-fold, mostly as the defect began in another form. At the full cutoff and with opposite finite differences, 12 hops' r²SCAN prefactors moved by 0.08 of a decade (root mean square; 20%), but the harmonic approximation itself wasn't tested. Converged again in cells eight times as large, in r²SCAN at the lower cutoff, 61 barriers moved by 0.10 eV (root mean square; 12% of their mean), and most where the defect rearranges the film widely. Nine more had saddles whose filled level lay over r²SCAN's conduction edge or within 0.3 eV of it, and at least four of those ionised. Even with their electrons kept at the defect, the nine fell by 25% on average (17% in HSE06 at those structures), and two by over 75%. ", "lab_check": "Nothing that this method gives for defects in this film has been checked against measurements. Against six measured amorphous oxides with Sn or Mg, HSE06's gaps were on average 31% too narrow, and HISS's and DD-PBE0's 12 and 15% off (root mean squares). What follows is of the same method in oxides of In, Ga and Zn alone. We found no measurement of single hops in a film, or of H⁻'s, so only H⁺'s long-range diffusion was tested. For H⁺ in crystalline In₂O₃, HSE06's diffusivity at 450 °C was 6 times the measured one, within our bar of 30 times, but its activation energy was 44% (0.21 eV) too high, which misses our bar of 25%. In amorphous InGaZnO₄, HSE06's diffusivity (a geometric mean of eight cells) was off from four measured ones by a factor of 12 (from the logarithms' root mean square), within the bar of 30, being about 12 times too low at 100 °C and 19 times too high at 400. Its activation energy was 54% (0.44 eV) over the slope through those four, which misses the bar of 25%, and the other methods' were 46 to 68% over. The search was widened after the first comparison, in which HSE06 had a factor of 14 and 61%. The four are from one study, by way of a later paper's figure, of films rich in H whose ratio we took to be 1:1:1, and don't lie on one line: deuterium's slope up to 200 °C is 0.89 eV, and H's from 300 °C is 1.29. In crystalline ZnO, where we set no bar as measured slopes disagree, HSE06's diffusivity at 300 °C was about 85 times two measured ones, which traps may lower. Models of films' anneals and transistors' drift that were built on like calculations have missed their tests against measurements.", "cell": {"atoms": "In50 Nb10 O100", "side_Å": 12.96, "film's_density_g/cm³": 6.45}, "site": "cell 6, site 94, an O that was chosen at random, apart from its cell's others", "charges": [{"charge": "+1", "start": {"hydrogen_is": "a hydroxyl", "hydrogen": [{"nearest_O_Å": 0.972, "next_O_Å": 2.23, "between_those_O_Å": 3.11, "nearest_O's_metals": "Nb at 2.18 Å (6 O), In at 2.22 Å (5 O), In at 2.51 Å (6 O)", "Bader_charge_e": 0.6}]}, "search": "14 relaxations at neighbouring places, 23 NEBs and 25 saddles", "hops": [{"hop": "the proton moves to another O", "saddles_on_the_way": 1, "H_moves_Å": [1.46], "film's_change": {"furthest_move": "O by 0.39 Å"}, "saddle": {"its_unstable_mode_moves_most": "H", "hydrogen": [{"nearest_O_Å": 1.227, "next_O_Å": 1.25, "between_those_O_Å": 2.43, "nearest_O's_metals": "In at 2.12 Å (5 O), In at 2.21 Å (6 O), In at 2.32 Å (6 O)", "Bader_charge_e": 0.62}], "atoms_within_3.5_Å_of_the_moving_H_xyz": "H 0.00 0.00 0.00; O -0.03 0.96 -0.77; O 0.05 -1.18 0.39; In 0.09 -0.74 -2.17; O 1.12 0.60 2.09; O -2.50 0.64 0.93; In 1.86 -1.24 1.61; In -1.62 2.23 -0.16; O -1.98 -1.27 -1.50; Nb -1.15 -2.67 -0.27; O 2.15 -0.58 -2.28; O 0.30 -2.83 -1.63; In 1.35 2.77 -1.20", "imaginary_wavenumber_cm⁻¹": 1119}, "end": {"hydrogen_is": "a hydroxyl", "hydrogen": [{"nearest_O_Å": 0.986, "next_O_Å": 2.0, "between_those_O_Å": 2.89, "nearest_O's_metals": "In at 2.17 Å (5 O), In at 2.27 Å (5 O), In at 2.33 Å (6 O)", "Bader_charge_e": 0.63}]}, "end_over_the_start_eV": {"r²SCAN": 0.24, "HSE06": 0.29, "DD-PBE0": 0.28, "HISS": 0.33, "HSE06, relaxed": 0.26}, "barrier_eV": {"r²SCAN": 0.54, "HSE06": 0.58, "DD-PBE0": 0.58, "HISS": 0.64, "HSE06, relaxed": 0.57}, "barrier's_range_across_methods": {"eV": 0.09, "percent_of_their_mean": 16}, "zero-point_change_eV": -0.12, "rates": {"100 °C": {"prefactor_THz": 470.0, "log10_of_the_rate_per_second": {"r²SCAN": 7.3, "HSE06": 6.9, "DD-PBE0": 6.8, "HISS": 6.1, "HSE06, relaxed": 6.9}, "range_in_decades": 1.3, "H's_rate_over_D's": 5.7}, "250 °C": {"prefactor_THz": 110.0, "log10_of_the_rate_per_second": {"r²SCAN": 8.8, "HSE06": 8.4, "DD-PBE0": 8.4, "HISS": 7.9, "HSE06, relaxed": 8.5}, "range_in_decades": 0.9, "H's_rate_over_D's": 3.3}, "400 °C": {"prefactor_THz": 51.0, "log10_of_the_rate_per_second": {"r²SCAN": 9.6, "HSE06": 9.4, "DD-PBE0": 9.4, "HISS": 8.9, "HSE06, relaxed": 9.4}, "range_in_decades": 0.7, "H's_rate_over_D's": 2.6}}}, {"hop": "the proton moves to another O", "saddles_on_the_way": 1, "H_moves_Å": [2.72], "film's_change": {"furthest_move": "O by 0.69 Å", "move_over_0.5_Å": "2 O", "bonds_broken": "2 In–O", "bonds_made": "1 In–O"}, "saddle": {"its_unstable_mode_moves_most": "H", "hydrogen": [{"nearest_O_Å": 1.193, "next_O_Å": 1.26, "between_those_O_Å": 2.45, "nearest_O's_metals": "Nb at 1.98 Å (6 O), In at 2.19 Å (6 O)", "Bader_charge_e": 0.63}], "atoms_within_3.5_Å_of_the_moving_H_xyz": "H 0.00 0.00 0.00; O -0.35 -0.20 1.12; O 0.47 0.24 -1.15; O -2.05 -0.89 -1.43; In 2.55 0.66 -0.71; Nb -0.42 -0.74 -2.62; O 0.30 -2.27 -1.58; Nb 0.06 -1.81 2.21; In -1.81 0.91 2.30; In 0.51 2.93 1.03; O 1.53 -2.44 1.29; O 1.81 2.55 -0.47; O -1.28 -2.86 1.06; O -1.54 2.74 1.21; O -1.78 2.56 -1.55; Nb -2.44 -2.45 -0.49; O 0.80 1.91 2.81", "imaginary_wavenumber_cm⁻¹": 978}, "end": {"hydrogen_is": "a hydroxyl", "hydrogen": [{"nearest_O_Å": 0.975, "next_O_Å": 2.11, "between_those_O_Å": 3.07, "nearest_O's_metals": "Nb at 2.15 Å (6 O), In at 2.20 Å (6 O)", "Bader_charge_e": 0.6}]}, "end_over_the_start_eV": {"r²SCAN": 0.28, "HSE06": 0.26, "DD-PBE0": 0.26, "HISS": 0.24, "HSE06, relaxed": 0.23}, "barrier_eV": {"r²SCAN": 0.56, "HSE06": 0.68, "DD-PBE0": 0.68, "HISS": 0.83, "HSE06, relaxed": 0.68}, "barrier's_range_across_methods": {"eV": 0.27, "percent_of_their_mean": 39}, "zero-point_change_eV": -0.16, "rates": {"100 °C": {"prefactor_THz": 660.0, "log10_of_the_rate_per_second": {"r²SCAN": 7.2, "HSE06": 5.6, "DD-PBE0": 5.6, "HISS": 3.6, "HSE06, relaxed": 5.6}, "range_in_decades": 3.6, "H's_rate_over_D's": 5.1}, "250 °C": {"prefactor_THz": 140.0, "log10_of_the_rate_per_second": {"r²SCAN": 8.7, "HSE06": 7.6, "DD-PBE0": 7.6, "HISS": 6.2, "HSE06, relaxed": 7.6}, "range_in_decades": 2.6, "H's_rate_over_D's": 3.2}, "400 °C": {"prefactor_THz": 62.0, "log10_of_the_rate_per_second": {"r²SCAN": 9.6, "HSE06": 8.7, "DD-PBE0": 8.7, "HISS": 7.6, "HSE06, relaxed": 8.7}, "range_in_decades": 2.0, "H's_rate_over_D's": 2.5}}}, {"hop": "the proton moves to another O", "saddles_on_the_way": 2, "H_moves_Å": [2.07], "film's_change": {"furthest_move": "O by 0.32 Å"}, "saddle": {"its_unstable_mode_moves_most": "H", "hydrogen": [{"nearest_O_Å": 1.17, "next_O_Å": 1.33, "between_those_O_Å": 2.5, "nearest_O's_metals": "Nb at 1.96 Å (5 O), In at 2.24 Å (5 O)", "Bader_charge_e": 0.63}], "atoms_within_3.5_Å_of_the_moving_H_xyz": "H 0.00 0.00 0.00; O -0.90 0.74 0.12; O 0.96 -0.89 -0.25; Nb -0.02 -2.40 -1.10; O -0.80 -0.98 -2.34; O 2.29 0.96 1.22; O 1.17 1.54 -2.00; In -0.28 2.58 -1.01; Nb -2.61 0.52 1.04; O -1.54 -2.40 0.22; In 1.31 -0.35 -2.83; In 1.00 1.29 2.73; In 2.96 -0.90 0.77; O -1.05 1.08 2.86; O 0.15 -1.84 2.94", "imaginary_wavenumber_cm⁻¹": 939}, "end": {"hydrogen_is": "a hydroxyl", "hydrogen": [{"nearest_O_Å": 1.025, "next_O_Å": 1.59, "between_those_O_Å": 2.61, "nearest_O's_metals": "Nb at 1.97 Å (5 O), In at 2.25 Å (5 O)", "Bader_charge_e": 0.64}]}, "end_over_the_start_eV": {"r²SCAN": 0.49, "HSE06": 0.5, "DD-PBE0": 0.5, "HISS": 0.55, "HSE06, relaxed": 0.49}, "barrier_eV": {"r²SCAN": 0.68, "HSE06": 0.8, "DD-PBE0": 0.8, "HISS": 0.97, "HSE06, relaxed": 0.8}, "barrier's_range_across_methods": {"eV": 0.29, "percent_of_their_mean": 36}, "zero-point_change_eV": -0.17, "other_saddles_that_slow_it": [{"over_r²SCAN's_highest_eV": {"r²SCAN": -0.08, "HSE06": -0.18, "DD-PBE0": -0.18, "HISS": -0.31}, "imaginary_wavenumber_cm⁻¹": 391, "zero-point_change_eV": -0.05, "prefactor_THz": {"100 °C": 65.0, "250 °C": 55.0, "400 °C": 50.0}}], "rates": {"100 °C": {"prefactor_THz": 3000.0, "log10_of_the_rate_per_second": {"r²SCAN": 5.5, "HSE06": 4.6, "DD-PBE0": 4.6, "HISS": 2.3, "HSE06, relaxed": 4.7}, "range_in_decades": 3.2, "H's_rate_over_D's": 2.0}, "250 °C": {"prefactor_THz": 860.0, "log10_of_the_rate_per_second": {"r²SCAN": 7.8, "HSE06": 7.1, "DD-PBE0": 7.1, "HISS": 5.6, "HSE06, relaxed": 7.2}, "range_in_decades": 2.2, "H's_rate_over_D's": 1.8}, "400 °C": {"prefactor_THz": 440.0, "log10_of_the_rate_per_second": {"r²SCAN": 9.0, "HSE06": 8.5, "DD-PBE0": 8.5, "HISS": 7.3, "HSE06, relaxed": 8.6}, "range_in_decades": 1.7, "H's_rate_over_D's": 1.7}}, "notes": ["Its rates, and H's over D's (in r²SCAN), count the other saddle given too, while the barrier and the prefactor beside them are those of r²SCAN's highest alone. A height over it is from single points at both saddles, as the search left them, with spin tested only at a narrow gap. Relaxed HSE06 takes HSE06's."]}]}, {"charge": "−1", "start": {"hydrogen_is": "H on metal", "hydrogen": [{"nearest_O_Å": 2.384, "its_metals": "In at 1.84 Å (5 O), In at 2.09 Å (5 O), In at 2.15 Å (5 O)", "Bader_charge_e": -0.46}]}, "search": "22 relaxations at neighbouring places, 17 NEBs and 21 saddles", "ionising": "It can give electrons to the conduction band, as it becomes a hydroxyl. In r²SCAN the lowest such way found has its top 1.15 eV over the start. That is only an upper bound, and has no rate, since the band lies well over its true edge at this k-point.", "hops": [{"hop": "H moves among the metals", "saddles_on_the_way": 1, "H_moves_Å": [2.67], "film's_change": {"furthest_move": "O by 1.36 Å", "move_over_0.5_Å": "1 O", "bonds_broken": "2 In–O", "bonds_made": "2 In–O"}, "saddle": {"its_unstable_mode_moves_most": "H", "hydrogen": [{"nearest_O_Å": 2.194, "its_metals": "In at 1.74 Å (5 O)", "Bader_charge_e": -0.37}], "atoms_within_3.5_Å_of_the_moving_H_xyz": "H 0.00 0.00 0.00; In 1.11 0.95 -0.95; O -1.90 -0.06 1.09; O 0.30 -2.21 1.24; O -0.58 0.94 -2.43; O 2.22 -0.86 -1.24; O 2.27 0.80 1.20; O -1.13 -1.81 -1.70; In 0.71 -2.49 -0.91; Nb -1.28 -1.52 2.04; O 0.41 2.91 -0.74; In -0.85 3.15 0.81; In 3.17 -1.09 0.62; O -0.49 2.18 2.61; Nb -1.80 -0.37 -2.95", "imaginary_wavenumber_cm⁻¹": 94}, "end": {"hydrogen_is": "H on metal", "hydrogen": [{"nearest_O_Å": 2.296, "its_metals": "In at 1.91 Å (5 O), In at 1.92 Å (4 O)", "Bader_charge_e": -0.41}]}, "end_over_the_start_eV": {"r²SCAN": 0.19, "HSE06": 0.17, "DD-PBE0": 0.17, "HISS": 0.18, "HSE06, relaxed": 0.14}, "barrier_eV": {"r²SCAN": 0.52, "HSE06": 0.4, "DD-PBE0": 0.4, "HISS": 0.32}, "barrier's_range_across_methods": {"eV": 0.2, "percent_of_their_mean": 49}, "zero-point_change_eV": 0.01, "rates": {"100 °C": {"prefactor_THz": 7.2, "log10_of_the_rate_per_second": {"r²SCAN": 5.8, "HSE06": 7.5, "DD-PBE0": 7.4, "HISS": 8.6}, "range_in_decades": 2.7, "H's_rate_over_D's": 1.1}, "250 °C": {"prefactor_THz": 8.5, "log10_of_the_rate_per_second": {"r²SCAN": 7.9, "HSE06": 9.1, "DD-PBE0": 9.1, "HISS": 9.9}, "range_in_decades": 1.9, "H's_rate_over_D's": 1.0}, "400 °C": {"prefactor_THz": 9.2, "log10_of_the_rate_per_second": {"r²SCAN": 9.1, "HSE06": 10.0, "DD-PBE0": 10.0, "HISS": 10.6}, "range_in_decades": 1.5, "H's_rate_over_D's": 1.0}}, "notes": ["At the saddle, a run in relaxed HSE06 failed."]}, {"hop": "from H on metal to a hydroxyl", "saddles_on_the_way": 1, "H_moves_Å": [3.6], "film's_change": {"furthest_move": "O by 1.21 Å", "move_over_0.5_Å": "1 O", "bonds_broken": "2 In–O and 1 Nb–O"}, "saddle": {"its_unstable_mode_moves_most": "H", "hydrogen": [{"nearest_O_Å": 1.341, "next_O_Å": 2.5, "between_those_O_Å": 3.1, "nearest_O's_metals": "In at 2.12 Å (5 O), In at 2.19 Å (6 O), In at 2.47 Å (5 O), In at 2.48 Å (6 O)", "its_metals": "In at 2.02 Å (5 O), In at 2.04 Å (5 O), In at 2.23 Å (5 O)", "Bader_charge_e": -0.06}], "atoms_within_3.5_Å_of_the_moving_H_xyz": "H 0.00 0.00 0.00; O 0.92 0.79 -0.58; In -1.26 -1.55 0.32; In 1.13 -0.18 1.69; In -0.59 2.15 0.03; O -0.14 -1.96 -1.55; In 1.71 -0.95 -1.65; O 2.18 -1.59 0.36; O 0.19 1.81 2.13; O -2.44 1.74 -0.87; O -1.71 -1.27 2.49; O -3.20 -0.86 -0.43; O 0.07 -3.18 1.18", "imaginary_wavenumber_cm⁻¹": 1360}, "end": {"hydrogen_is": "a hydroxyl", "hydrogen": [{"nearest_O_Å": 0.978, "next_O_Å": 1.99, "between_those_O_Å": 2.94, "nearest_O's_metals": "In at 2.17 Å (5 O), In at 2.17 Å (6 O)", "Bader_charge_e": 0.61}], "trapped_electrons": {"of_the_highest_filled_level": "In with 4 O has 15% (and gains 0.54 e), In with 5 O has 11% (and gains 0.33 e), In with 5 O has 11% (and gains 0.26 e)", "closest_of_those_metals": "In–In at 2.91 Å, against 3.25 in the perfect film"}}, "end_over_the_start_eV": {"r²SCAN": -0.62, "HSE06": -0.75, "DD-PBE0": -0.75, "HISS": -0.63}, "barrier_eV": {"r²SCAN": 1.17, "HSE06": 1.23, "DD-PBE0": 1.23, "HISS": 1.49, "HSE06, relaxed": 1.17}, "barrier's_range_across_methods": {"eV": 0.32, "percent_of_their_mean": 25}, "zero-point_change_eV": -0.1, "rates": {"100 °C": {"prefactor_THz": 7300.0, "log10_of_the_rate_per_second": {"HSE06": -0.7, "DD-PBE0": -0.8, "HISS": -4.2, "HSE06, relaxed": 0.1}, "range_in_decades": 4.3, "H's_rate_over_D's": 4.6}, "250 °C": {"prefactor_THz": 1800.0, "log10_of_the_rate_per_second": {"HSE06": 3.4, "DD-PBE0": 3.4, "HISS": 0.9, "HSE06, relaxed": 4.0}, "range_in_decades": 3.1, "H's_rate_over_D's": 2.2}, "400 °C": {"prefactor_THz": 1200.0, "log10_of_the_rate_per_second": {"HSE06": 5.9, "DD-PBE0": 5.8, "HISS": 3.9, "HSE06, relaxed": 6.3}, "range_in_decades": 2.4, "H's_rate_over_D's": 1.8}}, "notes": ["At the saddle, in r²SCAN, the highest filled level lies over the conduction edge or within 0.3 eV of it, so in a larger cell the band may take its electrons.", "At the end, relaxing in HSE06 led to another structure, with a move of 0.6 Å, so that has no value.", "Its prefactor is unusually large, as the modes are much softer at the saddle. The harmonic rate may be too high."]}]}], "note_on_the_runs": "A run of rough relaxations has up to four, with the time of all and the steps of the longest.", "run_times": ["rough r²SCAN relaxations of a search, in our DFT code, 10 runs (161 atoms): 230 to 974 s each on 4 vCPUs (AMD EPYC, Intel Xeon).", "rough r²SCAN bands, with their saddles and descents, in our DFT code, 40 runs (161 atoms): 189 to 11,157 s each on 4 vCPUs (AMD EPYC, Intel Xeon).", "r²SCAN saddle search and single point, in our DFT code, 6 runs (161 atoms): 342 to 643 s each on 8 vCPUs (AMD EPYC, AMD EPYC 9755, Intel Xeon).", "single points in HSE06, DD-PBE0, HISS, with the search for lower states, in our DFT code, 10 runs (161 atoms): 43 to 116 s each on one H100.", "HSE06 saddle search and single point, in our DFT code, 4 runs (161 atoms): 35 to 47 s each on one H100.", "r²SCAN relaxation and single point, in our DFT code, 5 runs (161 atoms): 280 to 401 s each on 8 vCPUs (AMD EPYC, AMD EPYC 9755, Intel Xeon, Intel Xeon 6975P-C).", "HSE06 relaxation and single point, in our DFT code, 5 runs (161 atoms): 25 to 31 s each on one H100.", "the whole cell's rough r²SCAN force constants, by finite differences, in our DFT code, 8 runs (161 atoms): 163 to 195 s each on one H100.", "single points in r²SCAN, HSE06, DD-PBE0, HISS, with the search for lower states, in our DFT code, 2 runs (161 atoms): 46 to 54 s each on one H100."]}